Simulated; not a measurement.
{"formula": "Sr2RhPdSn4", "space_group": "Amm2", "property": "Bader charges", "method": {"name": "r²SCAN, with Bader's analysis of the density", "program": "our DFT code", "known_error": "In our tests on over 100 crystals, our DFT code's and VASP's mean charges of an element differed by 0.01 e in the median, and by about 0.3 e at most, in perchlorates, where our DFT code's match a calculation with all the electrons."}, "notes": ["A Bader charge is not an oxidation state: in a salt it's usually smaller, and in an alloy it also counts how the atoms share the space.", "Our own script averages the atoms' charges, and gives any maximum of the density on a bond between two like atoms of a non-metal or metalloid to those atoms.", "Electrons between the atoms, as in an electride, count as an atom's unless the density has a maximum there.", "The values leave out spin–orbit coupling."], "values": {"mean_charges_e": {"Sr": 1.37, "Rh": -1.08, "Pd": -1.0, "Sn": -0.16}, "mean_basin_volumes_Å3": {"Sr": 20.0, "Rh": 23.5, "Pd": 23.3, "Sn": 28.2}}, "structure": {"cell": {"a": 7.659, "b": 4.397, "c": 11.861}, "sites": [["Sr", "2a", 0, 0, 0], ["Sr", "2b", 0.5, 0, 0.1171], ["Rh", "2a", 0, 0, 0.2711], ["Pd", "2b", 0.5, 0, 0.8443], ["Sn", "4c", 0.1967, 0, 0.7146], ["Sn", "4c", 0.2966, 0, 0.4015]], "relaxed_in": "r²SCAN", "starting_structure": "a calculated one from the Open Quantum Materials Database"}, "ground_state": {"method": "r²SCAN", "program": "our DFT code", "energy_above_hull_meV_per_atom": 5, "magnetic_order": "none"}, "run_times": {"this_property": ["Our DFT code, r²SCAN single point with Bader charges (8 atoms, 540 k-points): 56 s on 4 vCPUs (AMD EPYC)."]}}